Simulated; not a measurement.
{"formula": "MnPdRhS4", "space_group": "Imma", "property": "Bader charges", "method": {"name": "r²SCAN, with Bader's analysis of the density", "program": "our DFT code", "known_error": "In our tests on over 100 crystals, our DFT code's and VASP's mean charges of an element differed by 0.01 e in the median, and by about 0.3 e at most, in perchlorates, where our DFT code's match a calculation with all the electrons."}, "notes": ["Sites are numbered by element in the order of the structure's list, and are given only where an element's atoms differ by 0.05 e or more.", "A Bader charge is not an oxidation state: in a salt it's usually smaller, and in an alloy it also counts how the atoms share the space.", "Our own script averages the atoms' charges, and gives any maximum of the density on a bond between two like atoms of a non-metal or metalloid to those atoms.", "Electrons between the atoms, as in an electride, count as an atom's unless the density has a maximum there.", "The remaining notes are on the crystal's structure and ground state.", "Without a U, r²SCAN can turn an insulating sulfide or selenide with moments into a metal, as r²SCAN did GaV₄S₈ in our tests, though most such metals had no gap in HSE06 either.", "r²SCAN can give a metal moments that are too large, or that the real one lacks, and can choose the wrong order."], "structure": {"cell": {"a": 6.969, "b": 7.105, "c": 9.853}, "sites": [["Mn", "4c", 0.25, 0.25, 0.25], ["Pd", "4e", 0, 0.25, 0.6252], ["Rh", "4a", 0, 0, 0], ["S", "8h", 0, 0.0223, 0.2412], ["S", "8i", 0.2252, 0.25, 0.0101]], "relaxed_in": "r²SCAN", "starting_structure": "a calculated one from the Alexandria database"}, "values": {"mean_charges_e": {"Mn": 1.3, "Pd": 0.33, "Rh": 0.6, "S": -0.56}, "charges_of_unlike_sites_e": {"S1": -0.61, "S2": -0.5}, "mean_basin_volumes_Å3": {"Mn": 9.4, "Pd": 19.7, "Rh": 13.9, "S": 19.7}}, "ground_state": {"method": "r²SCAN", "program": "our DFT code", "energy_above_hull_meV_per_atom": 57, "magnetic_order": "ferrimagnetic"}, "run_times": {"this_property": ["Our DFT code, r²SCAN single point with Bader charges (14 atoms, 384 k-points, spin-polarised): 42 s on 16 vCPUs (AMD EPYC)."]}}